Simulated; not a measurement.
{"formula": "CaAsN", "space_group": "P2_1/m", "property": "optical response and colour of a metal", "method": {"name": "r²SCAN", "program": "dft", "known_error": "In our tests on 21 metals, its reflectance near 633 nm missed the measured one by 4 percentage points in the median, but by 19 to 28 in copper, TiN and AuAl₂, and in an earlier test by 38 in VN."}, "notes": ["The spectrum is that of independent particles, without local fields or spin–orbit coupling. The free electrons' damping isn't calculated, but taken as 0.1 eV. The transitions between bands are smeared by 0.1 eV, and their lifetimes, which would smooth peaks and dips, are left out.", "A reflectance is a flat surface's at normal incidence, and the colour is that of its mirror reflection in daylight. They and ε are means over polarisations. The film is free-standing and has that mean ε, and the sunlight is AM1.5G. The sphere is far smaller than the wavelength, and a value for a range is a mean over photon energy."], "caution": "The crystal's structure or ground state is in some doubt; see the notes after the results.", "values": {"unscreened_plasma_energy_of_free_electrons_eV": null, "polarisation_of_plasmon_and_onset": "none, as they are those of the mean ε", "lowest_plasmon_eV": null, "interband_onset_eV": null, "reflectance_percent": {"450 nm": 32, "550 nm": 40, "633 nm": 37, "650 nm": 37}, "permittivity_at_633_nm": {"ε1": 6.6, "ε2": 11}, "interband_ε2": {"0.5 eV": 6.4, "0.75 eV": 4.5, "1 eV": 4.8, "1.25 eV": 7.2, "1.5 eV": 9.3, "2 eV": 11, "3 eV": 4.3, "5 eV": 6.8}, "colour_CIELAB": {"L*": 69, "a*": -5, "b*": 8, "C*": 9}, "sunlight_absorbed_by_an_opaque_piece_percent": 65, "daylight_through_a_10_nm_film_percent": 41, "width_of_hyperbolic_range_eV": 0.0, "absorption_of_a_small_sphere_in_water_um2_per_um3": {"400 to 700 nm": 19, "700 to 1350 nm": 3.2}, "mean_interband_ε2_from_800_to_2500_nm": 6.2}, "structure": {"cell": {"a": 5.061, "b": 3.932, "c": 5.582, "beta": 97.69}, "sites": [["Ca", "2e", 0.2294, 0.25, 0.3848], ["As", "2e", 0.6712, 0.25, 0.0547], ["N", "2e", 0.7361, 0.25, 0.3788]], "relaxed_in": "r²SCAN", "starting_structure": "a calculated one from the Alexandria database"}, "ground_state": {"method": "r²SCAN", "program": "dft", "energy_above_hull_meV_per_atom": 68, "magnetic_order": "none"}, "notes_on_the_results": {"notes": ["In this method it is a semimetal, whose few free carriers depend on how the Fermi level is smeared. Their plasma energy comes out about 0.8 eV (1.1 along a, 0.8 along b and 0.3 perpendicular to the ab plane), which is too rough to count as a value, and the plasmon gets none either.", "Up to 8 eV, the mean ε₂ of the transitions between bands has local peaks of 11 at 1.8 eV and 8.0 at 5.7 eV. It is already over 1 at 0.3 eV, the lowest energy that is looked at, so no onset is given.", "At 633 nm, by axis, ε is 2.1 + 17i along b, 5.9 + 5.0i at 39° from c and 12 + 10i at 46° from a. Depending on the polarisation, the reflectance runs from 24 to 49%, a contrast of 25 points.", "Between 0.5 and 5 eV, a small sphere of it in water absorbs with its most prominent peak at 2.86 eV, where its cross-section for each volume is 30 μm² per μm³ and ε is −1.1 + 4.4i for the polarisation that absorbs most. The sphere's plasmon needs ε₁ near −3.5 and a small ε₂.", "From 6.17 eV to 7.06 eV, ε₁ is negative for one polarisation and positive for another, and that is the widest of several such stretches. But to count as hyperbolic it has to be larger in size than ε₂ in both, and no such range is 0.05 eV wide. Within that stretch it comes nearest at 6.64 eV, where ε is −2.3 + 8.9i at 37° from c and 0.92 + 4.0i along b.", "The remaining notes are on the crystal's structure and ground state.", "The ground state's bands, in r²SCAN, touch or overlap only slightly, and that functional can close a real gap."]}, "run_times": {"this_property": ["r²SCAN single point with independent-particle optics (6 atoms, 560 k-points, 280-point k-mesh for the optics, 73 bands, k·p interpolation between the k-points): 56 s on 4 vCPUs (AMD EPYC)."]}}